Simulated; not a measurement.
{"formula": "Ta", "space_group": "Im-3m", "property": "sound speeds, the Debye temperature, and rough estimates of the thermal conductivity", "method": {"name": "Christoffel's equation for sound, starting from the crystal as relaxed in rVV10", "program": "VASP 6.6.1", "run_in": "rVV10", "by_quantity": ["Debye temperature, longitudinal speed of sound, transverse speed of sound: rVV10, from the elastic constants"], "in_general": "The elastic constants, from strained cells in the ground state's own method, give the speeds and the Debye temperature. Cahill's model gives the conductivity of a glass, and Slack's formula a rough one for the crystal, with no scattering calculated and the anharmonicity guessed from Poisson's ratio. In our test on 51 measured crystals, with r²SCAN's elastic constants, Slack's was typically off by a factor of 2.6, either way. The ground state's own program gives the stresses. Our own scripts fit the elastic constants to them, and apply the published formulas."}, "structure": {"cell": {"a": 3.339}, "sites": [["Ta", "2a", 0, 0, 0]], "relaxed_in": "rVV10", "starting_structure": "a measured one from the Crystallography Open Database"}, "values": {"longitudinal_sound_speed_of_a_polycrystal_in_km/s": 4.2, "shear_sound_speed_of_a_polycrystal_in_km/s": 2.03, "Debye_mean_of_the_sound_speeds_in_km/s": 2.27, "highest_sound_speed_in_any_direction_in_km/s": 4.36, "lowest_sound_speed_in_any_direction_in_km/s": 1.71, "acoustic_impedance_of_a_polycrystal_in_MRayl": 67.8, "Debye_temperature_from_the_elastic_constants_in_K": 255, "least_lattice_thermal_conductivity_at_300_K_by_Cahill's_model_in_W/(m_K)": 0.61, "lattice_thermal_conductivity_at_300_K_by_Slack's_formula_in_W/(m_K)": null}, "notes_on_the_results": {"notes": ["Sound, from the elastic constants by VASP's rVV10: in a polycrystal 4.20 km/s lengthwise and 2.03 in shear, from a bulk modulus of 196 GPa, a shear modulus of 66.3 GPa and a density of 16.15 g/cm³. Its acoustic impedance is 67.8 MRayl.", "The three waves' speeds in km/s are 4.01, 2.27 and 2.27 along a. Over all directions they range from 1.71 to 4.36.", "Debye temperature: 255 K, from a mean speed of 2.27 km/s, which is over the single crystal's directions and weights the slowest waves most.", "Cahill's model gives 0.61 W/(m K) at 300 K for the conductivity that its lattice would have as a glass, which is roughly the least that it could have.", "In rVV10 it is a metal, whose electrons carry and scatter heat, so Slack's estimate is left out."]}, "run_times": {"this_calculation": ["The learned potential PET-OMat, finite-difference Hessian to precondition DFT's relaxation, 2 runs (1 atom): 1 s each on 4 vCPUs (AMD EPYC).", "VASP, rVV10 relaxation in a fixed cell for the elastic constants, 2 runs (1 atom, 28×28×28 k-mesh, 1 step): 68 to 78 s each on 16 vCPUs.", "Together these used 39 vCPU-minutes."]}}